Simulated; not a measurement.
{"film": "amorphous In–Ga–Zn oxide (In:Ga:Zn = 1:1:2)", "defect": "an oxygen vacancy", "method": "Plane-wave PAW DFT in VASP 6.6.1, with the potentials In_d, Ga_d_GW, Zn, O and H, at 450 eV, in a periodic amorphous cell of about 72 metal atoms, made self-consistent at the one k-point (¼, ¼, ¼). Each run begins with a rough one in PBEsol, which in a charged cell gives a BRMIX warning, as it starts from neutral atoms. Every run is a single point at a structure that r²SCAN relaxed in our DFT code, in a cell that a learned potential had quenched. A defect's structure is a minimum from a search about one site. It needn't be the lowest there, nor its charge the stable one. The cell has one defect for about 100 O, and a uniform background cancels any charge. Its O are matched to the perfect film's by the least movement, which also names any vacant site, and a distance from the defect is from the nearest of that site and its H. r²SCAN and LAK are meta-GGAs, and HSE06 is a screened hybrid. A quadrupole coupling, as NMR sees it, is C_Q = eQV_zz/h, where V_zz is the largest principal value in size of the electric field gradient at the nucleus, with the atoms at rest and no spin. η is that tensor's asymmetry, from 0 to 1, and near 1 the sign of C_Q means little. Q is 2.85783 for ²H, −25.58 for ¹⁷O, 772 for ¹¹⁵In, 107 for ⁷¹Ga and 122 for ⁶⁷Zn, in mb (Pyykkö, Mol. Phys. 116, 1328, 2018), the last good to 8%. The cores are frozen, so their polarisation is left out. The atoms described are any H, any hydroxyl's O, the nearest metal to any H on metal and, where electrons are trapped, the nearby metal or pair of metals whose spheres gain most s electrons in r²SCAN. Beside an H, those must also match the metals that hold the electrons in our DFT code. If that leaves no O or no metal, the most changed one is added, which is that within 4 Å whose 1s level the defect moves most, up or down. In, Ga and Zn count as bonded to O within 2.65, 2.35 and 2.5 Å, and to H within 2.45, 2.2 and 2.25, and H to O within 1.3.", "film's_making": "The film is modelled by 8 cubic, periodic and stoichiometric cells of 162 atoms, with no surface and no hydrogen of their own. A learned potential cooled each from a melt, at 30 K/ps from 1,900 to 700 K, at no pressure. Most compositions were cooled more slowly, but those like this one then tend to crystallise. r²SCAN relaxed the cells to zero pressure, though a cube keeps a shear stress of about 1 GPa, and aged them: it put a vacancy (neutral, and +2) or a proton at each O, or a hydride beside each metal atom, relaxed, undid that and relaxed again, and kept any form that was over 0.04 eV lower with no O–O or metal–metal bond. A wider search can still find lower ones. A sputtered or ALD film isn't made so, and its structure may differ.", "known_errors": "Against PySCF's r²SCAN with all electrons in 11 small molecules, the gradients at In, Ga and Zn were on average 10 to 12% too small with the usual potentials, and 2 to 4% with semicore ones, which free the next s and p shells. With either they were about 4% too small at O, and 3% too large at H. In four cells of amorphous InGaZnO₄, semicore potentials raised In's by 10%, Ga's by 9% and Zn's by 4%. No value here is corrected for that. In five defects' cells with the usual potentials, a cutoff of 600 eV or four k-points moved an element's in r²SCAN by under 1% on average. No larger cell was tried, and no second code has repeated a film.", "lab_check": "Against seven measured couplings of Zn, Ga and O in crystalline oxides and hydroxides, r²SCAN's median miss was 20%, which misses our bar of 15%, LAK's 20% and HSE06's 18%. r²SCAN's were 20 to 26% too small at three Ga, 43% at the one Zn, and up to 17% too large at three O. With semicore potentials, which we tried afterwards, its median miss was 18%. We found none at In or H, or in a film.", "series": "Quadrupole couplings: oxygen vacancies in amorphous In–Ga–Zn oxide (In:Ga:Zn = 1:1:2)", "cell": {"name": "cell 1, site 81", "atoms_with_no_defect": "In18 Ga18 Zn36 O90", "side_Å": 12.81, "film's_density_g/cm³": 5.67}, "charge": "+2", "metals_about_the_vacant_site_in_the_perfect_film": "GaZn2", "atoms_within_4_Å_of_the_defect_or_described_below,_by_their_numbers_in_this_cell,_xyz_in_Å": "the vacant site: 0.00 0.00 0.00; Zn 62: 1.21 0.09 -1.52; Zn 53: -1.95 -0.46 -0.63; O 147: -0.50 -0.36 -2.15; O 92: 0.40 -0.17 2.36; Ga 21: 1.64 -1.28 1.62; O 116: -0.08 2.41 -1.23; O 118: 2.83 -0.24 0.61; O 132: -2.53 -0.10 1.46; O 117: 1.77 -1.83 -1.60; O 98: -2.03 -2.34 -0.14; Ga 23: -1.33 -0.55 2.79; Zn 61: -0.13 3.11 0.55; O 90: 0.90 -2.90 1.25; O 157: 2.63 1.27 -1.88; O 102: -0.43 2.68 2.37; Zn 37: 1.77 2.95 -1.54; In 14: -0.05 -2.23 -3.03; O 129: -3.18 0.01 -2.04", "about_this_form": ["The perfect film here is a lower form of the cell, to which the search for this defect led."], "nuclei": [{"nucleus": "¹⁷O of atom 147", "is": "the most changed O within 4 Å", "neighbours_(and_how_many_O_each_metal_has)": "Zn at 1.88 Å (3 O), Zn at 2.09 Å (4 O), In at 2.13 Å (5 O), In at 2.26 Å (6 O)", "from_the_defect_Å": 2.23, "in_the_perfect_film": "Zn at 1.90 Å (5 O), In at 2.04 Å (5 O), In at 2.09 Å (6 O)", "moved_from_there_Å": 1.33, "in_the_perfect_film_in_r²SCAN": {"C_Q_MHz": 3.37, "η": 0.47}, "C_Q_MHz": {"r²SCAN": -2.15, "LAK": -2.15, "HSE06": -2.23}, "η": {"r²SCAN": 0.68, "LAK": 0.58, "HSE06": 0.72}}, {"nucleus": "⁶⁷Zn of atom 62", "is": "the most changed metal within 4 Å", "neighbours": "O at 1.88, 1.88 and 2.01 Å; nearest metal Zn at 2.91 Å", "from_the_defect_Å": 1.94, "in_the_perfect_film": "O at 1.89, 1.90, 1.96, 2.25 and 2.50 Å; nearest metal Zn at 2.82 Å", "moved_from_there_Å": 0.28, "in_the_perfect_film_in_r²SCAN": {"C_Q_MHz": 31.9, "η": 0.37}, "C_Q_MHz": {"r²SCAN": 45.3, "LAK": 46.1, "HSE06": 45.9}, "η": {"r²SCAN": 0.69, "LAK": 0.68, "HSE06": 0.74}}], "other_atoms_within_4_Å": {"columns": "the atom (and its neighbours), its distance from the defect in Å, C_Q in MHz in the perfect film in r²SCAN, the same here in r²SCAN, LAK and HSE06, and η here in r²SCAN", "rows": ["Zn 53 (4 O) 2.10 -21.6 -21.4 -21.7 -22.2 0.42", "O 92 (InGa2) 2.40 4.63 -4.96 -4.67 -5.19 0.85", "Ga 21 (4 O) 2.64 10.9 19.6 19.7 20.5 0.49", "O 116 (GaZn2, was GaZn3) 2.71 -2.94 -2.97 -2.89 -3.07 0.59", "O 118 (In2GaZn) 2.91 4.04 3.80 3.53 4.03 0.48", "O 132 (InGaZn2) 2.92 3.24 -3.72 -3.60 -3.75 0.88", "O 117 (In3Zn) 3.01 3.85 3.52 3.16 3.79 0.46", "O 98 (InGaZn) 3.10 4.48 4.48 4.17 4.68 0.74", "Ga 23 (4 O) 3.14 -14.6 16.0 16.1 16.6 0.49", "Zn 61 (4 O) 3.16 -30.6 -26.2 -26.2 -27.6 0.29", "O 90 (InGaZn) 3.29 5.58 6.05 5.66 6.24 0.13", "O 157 (Zn4) 3.48 -1.70 -1.73 -1.70 -1.76 0.73", "O 102 (In2Zn) 3.61 5.30 5.15 4.75 5.41 0.60", "Zn 37 (4 O) 3.77 27.1 27.6 28.0 28.2 0.46", "In 14 (5 O) 3.77 -289 -219 -216 -232 0.26", "O 129 (InZn3) 3.78 -3.10 -3.30 -3.22 -3.30 0.88"]}, "run_times": ["r²SCAN ground state, with core levels and field gradients, in VASP, 2 runs (161 to 162 atoms): 822 to 977 s each on 16 vCPUs (AMD EPYC).", "LAK ground state, with core levels and field gradients, in VASP (161 atoms): 668 s on 16 vCPUs (Intel Xeon).", "HSE06 ground state, with core levels and field gradients, in VASP (161 atoms): 3,479 s on 16 vCPUs (AMD EPYC)."]}